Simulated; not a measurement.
{"formula": "MgZnCo4S8", "space_group": "F-43m", "property": "infrared spectrum", "method": {"name": "r²SCAN, from the harmonic vibrations at Γ and the Born charges", "program": "dft", "known_error": "In our tests of r²SCAN on 200 measured infrared and Raman lines of 41 crystals, half of the frequencies were within 1.6% and nine in ten within 7%, soft ones worst, but no intensity was compared with a measurement."}, "notes": ["By symmetry, the optical modes are 3A1 + 3E, seen in Raman spectra alone; 7T2, seen in both Raman and infrared spectra; and 3T1, seen in neither.", "Only a few kinds of bond are examined in naming a mode's motion, so it may also stretch others.", "The lines are at their harmonic, transverse frequencies. Stability away from Γ wasn't calculated. Intensities are areas, averaged over directions and for a mole of the formula as it's written. A relative one has the largest as 100, and is null where symmetry forbids the line. Only the main shares of the kinetic energy are given."], "values": {"infrared_active_lines": 7, "strongest_line_cm-1": 429, "its_intensity_km_per_mol": 320, "total_intensity_km_per_mol": 1168, "highest_polar_longitudinal_frequency_cm-1": 431, "lines": [{"frequency_cm-1": 136, "symmetry": "T2", "relative_intensity": 16, "raman_active": true, "kinetic_energy": "Zn 75%"}, {"frequency_cm-1": 157, "symmetry": "T1", "relative_intensity": null, "raman_active": false, "kinetic_energy": "Co 55%, S 45%"}, {"frequency_cm-1": 191, "symmetry": "T2", "relative_intensity": 40, "raman_active": true, "kinetic_energy": "Mg 42%, S 37%, Co 21%"}, {"frequency_cm-1": 254, "symmetry": "T1", "relative_intensity": null, "raman_active": false, "kinetic_energy": "S 100%"}, {"frequency_cm-1": 262, "symmetry": "E", "relative_intensity": null, "raman_active": true, "kinetic_energy": "Co 67%, S 33%"}, {"frequency_cm-1": 280, "symmetry": "T2", "relative_intensity": 69, "raman_active": true, "kinetic_energy": "Co 54%, S 26%"}, {"frequency_cm-1": 282, "symmetry": "E", "relative_intensity": null, "raman_active": true, "kinetic_energy": "S 94%"}, {"frequency_cm-1": 315, "symmetry": "A1", "relative_intensity": null, "raman_active": true, "kinetic_energy": "Co 92%", "motion": "stretches Co–S"}, {"frequency_cm-1": 326, "symmetry": "T2", "relative_intensity": 7, "raman_active": true, "kinetic_energy": "S 82%"}, {"frequency_cm-1": 332, "symmetry": "E", "relative_intensity": null, "raman_active": true, "kinetic_energy": "S 74%, Co 26%", "motion": "stretches Co–S"}, {"frequency_cm-1": 342, "symmetry": "T1", "relative_intensity": null, "raman_active": false, "kinetic_energy": "S 55%, Co 45%", "motion": "stretches Co–S"}, {"frequency_cm-1": 360, "symmetry": "T2", "relative_intensity": 63, "raman_active": true, "kinetic_energy": "S 67%, Co 32%", "motion": "stretches Co–S"}, {"frequency_cm-1": 372, "symmetry": "T2", "relative_intensity": 70, "raman_active": true, "kinetic_energy": "S 66%, Co 31%", "motion": "stretches Co–S"}, {"frequency_cm-1": 383, "symmetry": "A1", "relative_intensity": null, "raman_active": true, "kinetic_energy": "S 92%", "motion": "stretches Zn–S"}, {"frequency_cm-1": 422, "symmetry": "A1", "relative_intensity": null, "raman_active": true, "kinetic_energy": "S 100%"}, {"frequency_cm-1": 429, "symmetry": "T2", "relative_intensity": 100, "raman_active": true, "kinetic_energy": "S 63%, Mg 31%"}]}, "structure": {"cell": {"a": 9.672}, "sites": [["Mg", "4a", 0, 0, 0], ["Zn", "4c", 0.25, 0.25, 0.25], ["Co", "16e", 0.6254, 0.6254, 0.6254], ["S", "16e", 0.3898, 0.3898, 0.3898], ["S", "16e", 0.8576, 0.8576, 0.8576]], "relaxed_in": "r²SCAN", "starting_structure": "a calculated one from the Materials Project"}, "ground_state": {"method": "r²SCAN", "program": "dft", "energy_above_hull_meV_per_atom": 40, "magnetic_order": "none"}, "notes_on_the_results": {"notes": ["The Born charges, as means over directions and each element's atoms, are 1.99 for Mg, 1.64 for Zn, 0.53 for Co and −0.72 for S. A line's dipole needn't follow from the mean Born charges, since their principal values run from −0.04 to 1.66 for Co. A flat surface's strongest phonon polariton, at which the permittivity is −1, lies at 431 cm⁻¹.", "The remaining notes are on the crystal's structure and ground state.", "At its size, the gap in r²SCAN is typically 20 to 40% too narrow, by our tests, and can be under half the real one."]}, "run_times": {"this_property": ["r²SCAN DFPT Γ-point phonons, permittivity and Born charges with their ground state (14 atoms, 5×5×5 k-mesh, further k-points of its own for the field's response): 55 s on 16 vCPUs (Intel Xeon)."]}}